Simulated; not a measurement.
{"formula": "Mn4CuZnN2", "space_group": "Amm2", "property": "magnetic moments under pressure", "method": {"name": "r²SCAN, from cells of slightly less and more volume with the shape and atoms relaxed, at 0 K", "program": "dft", "known_error": "In our tests of r²SCAN on three strongly magnetic metals, the net moment's fall with pressure was within 12% of the measured one in two of them, but three times too small in YFe₂, and in 29 crystals whose d ln m/d ln V was 1 or more, another meta-GGA found no magnetic order in half, and typically differed by a factor of two in the rest."}, "notes": ["r²SCAN can give V, Cr or Mn moments that are too large, or that the real metal lacks, and may then make it far too soft. In one test, on ten metals in which a third or more of the atoms were of those elements and had at least 1 μB, three bulk moduli were 24 to 43% below the measured ones, and the rest within 18%.", "The remaining notes are on the crystal's structure and ground state.", "r²SCAN can give a metal moments that are too large, or that the real one lacks, and can choose the wrong order.", "r²SCAN's large moments on Mn made several metals' volumes over 5% too large in our tests."], "structure": {"cell": {"a": 13.018, "b": 2.958, "c": 4.808}, "sites": [["Mn", "4c", 0.1577, 0, 0], ["Mn", "4c", 0.336, 0, 0.3287], ["Cu", "2a", 0, 0, 0.3413], ["Zn", "2b", 0.5, 0, 0.9829], ["N", "4c", 0.2477, 0, 0.6617]], "relaxed_in": "r²SCAN", "starting_structure": "a calculated one from the Open Quantum Materials Database"}, "values": {"log_moment_slope_with_log_volume": 0.78, "hydrostatic_bulk_modulus_GPa": 112}, "ground_state": {"method": "r²SCAN", "program": "dft", "energy_above_hull_meV_per_atom": 71, "magnetic_order": "antiferromagnetic"}, "notes_on_the_results": {"notes": ["With 2% less and more volume (steps of 0.02 in ln V), and the shape and atoms relaxed, in the same magnetic order, the pressure changes by +2.35 and −2.12 GPa, which is a bulk modulus of 112 GPa. Each 1% of volume changes a by 0.32%, b by 0.34% and c by 0.34%.", "The integral of the spin density's size, which is 1.88 μB per atom, changes by −1.60% when squeezed and by +1.54% when stretched, so d ln m/d ln V is 0.78.", "The remaining notes are on the crystal's structure and ground state.", "The crystal's relaxation began in space group P-6m2 with 8 atoms in the primitive cell, and didn't keep that symmetry."]}, "run_times": {"this_property": ["r²SCAN relaxation in a fixed cell, 6 runs (16 atoms, 468 k-points, spin-polarised): from 62 s (3 steps) to 1.7 min (4 steps) on 16 vCPUs (Intel Xeon), summing to 7.8 min."]}}